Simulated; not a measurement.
{"formula": "ZrN", "space_group": "Fm-3m", "property": "dilute substitutional solute", "of": {"solute": "O", "on_the_site_of": "N"}, "method": {"name": "r²SCAN supercell, relaxed in a fixed cell and corrected for its strain", "program": "dft", "known_error": "In pure non-magnetic metals, plain r²SCAN missed 22 measured heats of solution by 0.13 eV on average and up to 0.5, 32 changes of volume by 0.6 Å³ and up to 3.8, with transition metals' the worst, and 18 bindings with a vacancy by 0.07 eV and up to 0.2, and all three heats at saturation were 0.3 to 0.7 eV too high; no compound was checked."}, "notes": ["One atom of O took the place of one of N in a supercell of 54 atoms that repeats every 9.7 Å, and the atoms were relaxed in the fixed cell.", "The remaining notes are on the crystal's structure and ground state.", "A real form can lie above another if it is made at high pressure or temperature. DFT can also misrank two forms, as r²SCAN puts rutile above anatase, and hcp Co above bcc."], "values": {"replaces": "N", "heat_of_solution_from_its_element_eV": -4.9, "chemical_potential_of_the_replaced_atom_for_that_heat_from_its_element_eV": -3.43, "heat_of_solution_at_saturation_eV": 0.49, "change_of_volume_Å3_per_solute_atom": 0.4, "strongest_binding_with_a_neighbouring_vacancy_that_is_not_rare_at_that_chemical_potential_eV": -0.01, "that_vacancy_is_of": "N"}, "structure": {"cell": {"a": 4.586}, "sites": [["Zr", "4a", 0, 0, 0], ["N", "4b", 0.5, 0.5, 0.5]], "relaxed_in": "r²SCAN", "starting_structure": "a measured one from the Crystallography Open Database"}, "ground_state": {"method": "r²SCAN", "program": "dft", "energy_above_hull_meV_per_atom": 16, "magnetic_order": "none"}, "notes_on_the_results": {"notes": ["Its heat of solution on N is −4.90 eV, counted from O₂ molecules, so dissolving it gives off heat. That is for the growth of the host that favours the solute most, with a chemical potential, counted from the element at 0 K, of −3.43 eV for N, in equilibrium with solid Zr₈N₇ from OQMD. At saturation the heat on N is 0.49 eV, with chemical potentials, counted from the elements at 0 K, of −5.39 eV for O and −3.43 eV for N, in equilibrium with solid Zr₈N₇ from OQMD and solid ZrO₂ from the Materials Project. That heat depends on how stable solid Zr₈N₇ really is, for which only a predicted structure was used. The higher the heat at saturation, the less dissolves there. The other elements' sites weren't calculated, and may be cheaper.", "Relaxing moves the nearest atoms: 6 Zr by 0.08 Å outwards. The O stays on the site, and as nearest neighbours has 6 Zr at 2.37 Å. By the cell's stress and the host's bulk modulus, each atom of O would swell the crystal by 0.4 Å³, or 3% of a mean atom's volume. This state has no moments, and no run started with one on the solute.", "Its binding energy with a vacancy of N at 3.24 Å is −0.01 eV, which is too little to tell from none. There the O, which is on N, moves 0.05 Å away from the empty site. With other neighbours it is 0.52 eV for Zr at 2.29 Å. Each is counted from the solute and the vacancy in cells of their own, with every cell corrected for its strain. A lone vacancy takes 0.20 eV on N and 2.11 eV on Zr, in the growth for which the heat of solution is given. The vacancies' order may differ at other chemical potentials. No other form of a vacancy was sought, such as one in which another element's atom has moved in or two neighbours have bonded, and that can be much cheaper. A kind that takes over 0.3 eV more than the cheapest is rare, and its binding doesn't count.", "No site between the atoms was calculated. The cell without a vacancy was relaxed again after the O had been pushed 0.3 Å off its place, so that no symmetry could hold it. That gained no more than 0.02 eV. The cells with a vacancy kept their starting symmetry. A lower form may still have been missed. Zero-point motion and the entropy of vibrations are left out.", "The remaining notes are on the crystal's structure and ground state.", "The crystal lies 16 meV per atom above another structure of this formula, one from our own calculations in space group P6_3/mmc."]}, "run_times": {"this_property": ["Choice of a supercell: 4 s on 16 vCPUs (AMD EPYC).", "r²SCAN single point, 3 runs (2 atoms, 18×18×18 k-mesh): 5 s each on 4 vCPUs (AMD EPYC), summing to 15 s.", "r²SCAN single point, 10 runs: from 9 s (54 atoms, 3×3×3 k-mesh, spin-polarised) to 88 s (53 atoms, 6×6×6 k-mesh) on 16 vCPUs (AMD EPYC), summing to 5.2 min.", "r²SCAN relaxation in a fixed cell, 11 runs (3×3×3 k-mesh): from 7 s (54 atoms, 4 steps) to 2.1 min (54 atoms, 5 steps) on 16 vCPUs, summing to 5.0 min.", "Together these used 2.8 vCPU-hours.", "Its runs, timed or not, include those on the perfect crystal, but not any shared ones behind its elements' energies and its competing phases."]}}